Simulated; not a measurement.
{"formula": "YRhCuAu", "space_group": "Pmmm", "property": "Mössbauer parameters", "of": {"nucleus": "197Au"}, "method": {"name": "r²SCAN", "program": "dft", "known_error": "Those of linear gold(I) were 11 to 38% too small, and those of square-planar gold(III) up to 1.9 mm/s off, most of all where the measured one is near zero."}, "notes": ["Spin–orbit coupling is left out, which can move the gradients at and beside Au. In our tests it moved some heavy elements' by next to nothing, and Bi's in Bi₂Se₃ by over half.", "The line was fitted to shifts from −1.47 to +2.45 mm/s, so one outside that range may be further off."], "values": {"sites": {"Au": {"isomer_shift_mm_per_s": null, "quadrupole_splitting_mm_per_s": 1.91, "Vzz_1e21_V_per_m2": 17.0, "asymmetry": 0.6, "Vzz_axis": "along a"}}}, "structure": {"cell": {"a": 3.937, "b": 3.961, "c": 4.333}, "sites": [["Y", "1a", 0, 0, 0], ["Rh", "1f", 0.5, 0.5, 0], ["Cu", "1g", 0, 0.5, 0.5], ["Au", "1d", 0.5, 0, 0.5]], "relaxed_in": "r²SCAN", "starting_structure": "a calculated one from the Alexandria database"}, "ground_state": {"method": "r²SCAN", "program": "dft", "energy_above_hull_meV_per_atom": 81, "magnetic_order": "none"}, "notes_on_the_results": {"notes": ["The parameters are for atoms at rest. Velocities are for the γ ray of 77.3 keV. The splitting has the sign of eQVzz, for the ground level's tabulated quadrupole moment Q of +547 mb (Stone, IAEA, INDC(NDS)-0833, 2021).", "At Au the isomer shift comes out as +4.20 mm/s.", "By Löwdin's projections in the DFT code, Au's d orbitals hold 9.60 electrons, and dxy + dx²−y² − (dxz + dyz)/2 − dz² is +0.01, with z along the axis of Vzz. These counts move charge from anions to cations, so they compare only between sites with like neighbours, and to about 0.03 electron. A positive imbalance makes Vzz more positive, but uneven p orbitals, which aren't counted, often outweigh it.", "The isomer shift is against a source in Pt, from the density at the nucleus by a straight line that is fitted to the measured shifts of 12 sites. It misses those by nearly a fifth of their range, so the shift isn't given as a value."]}, "run_times": {"this_property": ["r²SCAN single point with electric field gradients (4 atoms, 14,400 k-points): 3.1 min on 4 vCPUs (Intel Xeon).", "r²SCAN single point with electric field gradients on a coarser k-mesh as a check (4 atoms, 5,850 k-points): 2.0 min on 4 vCPUs (Intel Xeon).", "r²SCAN single point (4 atoms, 3,120 k-points): 44 s on 4 vCPUs (Intel Xeon).", "Together these used 23 vCPU-minutes."]}}